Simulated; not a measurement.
{"formula": "Ti6CrSn2", "space_group": "P-62m", "property": "Bader charges", "method": {"name": "r²SCAN, with Bader's analysis of the density", "program": "our DFT code", "known_error": "In our tests on over 100 crystals, our DFT code's and VASP's mean charges of an element differed by 0.01 e in the median, and by about 0.3 e at most, in perchlorates, where our DFT code's match a calculation with all the electrons."}, "notes": ["A Bader charge is not an oxidation state: in a salt it's usually smaller, and in an alloy it also counts how the atoms share the space.", "Our own script averages the atoms' charges, and gives any maximum of the density on a bond between two like atoms of a non-metal or metalloid to those atoms.", "Electrons between the atoms, as in an electride, count as an atom's unless the density has a maximum there.", "The values leave out spin–orbit coupling.", "The remaining notes are on the crystal's structure and ground state.", "r²SCAN puts the magnetic metals Cr, Fe and Co too low in energy beside many of their compounds, so one that has been made can seem unstable, most of all where that element is among its competing phases.", "A non-collinear magnetic order, of which none was calculated, may be lower.", "r²SCAN can give a metal moments that are too large, or that the real one lacks, and can choose the wrong order."], "caution": "The crystal's structure or ground state is in some doubt; see the notes after the results.", "values": {"mean_charges_e": {"Ti": 0.88, "Cr": -2.03, "Sn": -1.64}, "mean_basin_volumes_Å3": {"Ti": 13.5, "Cr": 22.0, "Sn": 29.4}}, "structure": {"cell": {"a": 7.643, "c": 3.206}, "sites": [["Ti", "3f", 0.3643, 0, 0], ["Ti", "3g", 0.7476, 0, 0.5], ["Cr", "1a", 0, 0, 0], ["Sn", "2d", "1/3", "2/3", 0.5]], "relaxed_in": "r²SCAN", "starting_structure": "a calculated one from the Alexandria database"}, "ground_state": {"method": "r²SCAN", "program": "our DFT code", "energy_above_hull_meV_per_atom": 86, "magnetic_order": "antiferromagnetic"}, "notes_on_the_results": {"notes": ["The remaining notes are on the crystal's structure and ground state.", "In its magnetic order, a distortion strains the crystal by up to 0.3% and shifts atoms by up to 0.03 Å, which is averaged out in the structure that is given."]}, "run_times": {"this_property": ["Our DFT code, r²SCAN single point with Bader charges (18 atoms, 300 k-points, spin-polarised): 2.3 min on 16 vCPUs (AMD EPYC)."]}}